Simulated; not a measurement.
{"formula": "PtAg8Au2", "space_group": "Immm", "property": "plasma frequency and Fermi velocity", "method": {"name": "r²SCAN", "program": "The DFT code and BoltzTraP2 26.3.1", "known_error": "In our tests on 28 metals, its plasma frequencies missed the measured ones by 13% in the median and were mostly too high, most of all in the magnets Fe and FeSn, at 1.7 and 2.6 times the measured."}, "notes": ["BoltzTraP2 interpolated the bands from 1272 irreducible k-points. The sums over the Fermi surface are at 300 K, without spin–orbit coupling. The plasma frequency is Drude's, unscreened. All electrons are taken to have one mean free path λ, which isn't calculated. Correlations that make electrons heavier are left out."], "structure": {"cell": {"a": 4.419, "b": 7.212, "c": 12.335}, "sites": [["Pt", "2a", 0, 0, 0], ["Ag", "4h", 0, 0.2049, 0.5], ["Ag", "4j", 0.5, 0, 0.1498], ["Ag", "8l", 0, 0.287, 0.1469], ["Au", "4i", 0, 0, 0.3013]], "relaxed_in": "r²SCAN", "starting_structure": "a calculated one from the Alexandria database"}, "values": {"plasma_frequency_eV": 6.15, "rms_fermi_velocity_1e5_m_per_s": 9.79, "resistivity_times_mean_free_path_1e-16_ohm_m2": 13.4, "lowest_plasma_frequency_eV": 5.8, "highest_plasma_frequency_eV": 6.66, "resistivity_times_mean_free_path_along_best_axis_1e-16_ohm_m2": 12.0, "resistivity_times_mean_free_path_along_worst_axis_1e-16_ohm_m2": 14.4}, "ground_state": {"method": "r²SCAN", "program": "dft", "energy_above_hull_meV_per_atom": 78, "magnetic_order": "none"}, "notes_on_the_results": {"notes": ["The plasma frequency is 6.66 eV along a, 5.97 along c and 5.80 along b, with a root mean square of 6.15. On their own k-mesh, these sums have 0.27 states per eV and atom at the Fermi level.", "The resistivity times λ is 12.0 × 10⁻¹⁶ Ω m² along a, 14.0 along c and 14.4 along b, with a harmonic mean of 13.4."]}, "run_times": {"this_property": ["r²SCAN single point with band energies, 8 runs (11 atoms, 240 k-points): from 8 s (bands at 77 k-points) to 45 s (bands at 636 k-points) on 16 vCPUs, summing to 3.8 min.", "BoltzTraP2, band interpolation and Boltzmann transport, 4 runs (11 atoms): from 12 s (6 bands, 188 irreducible k-points) to 17 s (6 bands, 1,272 irreducible k-points) on 4 vCPUs (AMD EPYC), summing to 57 s.", "Together these used 64 vCPU-minutes."]}}